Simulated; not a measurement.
{"formula": "Ba(N3)2", "space_group": "P2_1/m", "property": "Seebeck coefficient against doping and temperature", "of": {"carriers": "holes"}, "method": {"name": "Boltzmann equation at a constant relaxation time, on HSE06's bands with spin–orbit coupling, as our own script fitted them to its levels and r²SCAN's", "program": "The DFT code and BoltzTraP2 26.3.1", "known_error": "In our only tests with gaps over 1 eV in r²SCAN, on three oxides and TiCoSb, whose gaps reach 2.2 eV, it fell short of all 14 measured coefficients, typically by a third. Our checks add no k-points between the lines that a note describes, so a value can occasionally be off by several times what they show, above all where many bands cross near an edge, as in a supercell."}, "notes": ["Each mass is that of one parabolic band with as many holes and the same conductivity or Seebeck coefficient.", "While one sign of carrier conducts, the coefficient depends on how the relaxation time changes with energy, and not on its length. The second set of values has scattering in proportion to the density of states, which in doped crystals missed measurements by more, nearly always falling short, and sometimes had the wrong sign.", "Doping only moves the Fermi level in the static crystal's bands, which is crude at 10²¹ per cm³. Phonon drag and polarons are left out, and whether the crystal can be so doped or so heated isn't calculated.", "The remaining notes are on the crystal's structure and ground state.", "r²SCAN makes azides too stable beside N₂. So an azide can seem stable though the real one would release energy by giving off N₂.", "The gap in r²SCAN is typically 20 to 30% too narrow, by our tests."], "caution": "Some of these results are doubtful; see the notes after them.", "structure": {"cell": {"a": 5.451, "b": 4.389, "c": 9.632, "beta": 99.26}, "sites": [["Ba", "2e", 0.1723, 0.25, 0.2174], ["N", "2e", 0.1384, 0.25, 0.9033], ["N", "2e", 0.3506, 0.25, 0.8923], ["N", "2e", 0.5613, 0.25, 0.8838], ["N", "2e", 0.709, 0.25, 0.3342], ["N", "2e", 0.7423, 0.25, 0.4576], ["N", "2e", 0.7752, 0.25, 0.5813]], "relaxed_in": "r²SCAN", "starting_structure": "a measured one from the Crystallography Open Database"}, "values": {"net_doping_per_cm3": [1e+18, 1e+19, 1e+20, 1e+21], "seebeck_coefficient_microvolt_per_K": {"300 K": [677, 479, 283, 118], "600 K": [787, 589, 392, 206], "900 K": [844, 646, 448, 254]}, "seebeck_coefficient_with_scattering_by_density_of_states_microvolt_per_K": {"300 K": [633, 435, 236, 46], "600 K": [720, 522, 324, 133], "900 K": [782, 583, 386, 193]}, "seebeck_coefficient_by_axis_microvolt_per_K": {"best conducting": {"300 K": [667, 468, 272, 98], "600 K": [768, 570, 373, 186], "900 K": [826, 627, 430, 236]}, "second": {"300 K": [702, 504, 310, 154], "600 K": [810, 612, 415, 224], "900 K": [851, 652, 454, 257]}, "third": {"300 K": [null, null, null, 290], "600 K": [958, 759, 561, 361], "900 K": [986, 787, 589, 388]}}, "conductivity_over_relaxation_time_1e18_per_ohm_m_s": {"300 K": [0.0059, 0.059, 0.57, 4.2], "600 K": [0.0034, 0.034, 0.33, 2.9], "900 K": [0.0024, 0.024, 0.23, 2.2]}, "conductivity_over_relaxation_time_by_axis_1e18_per_ohm_m_s": {"best conducting": {"300 K": [0.013, 0.13, 1.3, 8.7], "600 K": [0.0066, 0.066, 0.64, 5.4], "900 K": [0.0042, 0.042, 0.42, 3.8]}, "second": {"300 K": [0.0045, 0.044, 0.44, 3.8], "600 K": [0.0032, 0.032, 0.32, 3.0], "900 K": [0.0024, 0.024, 0.24, 2.3]}, "third": {"300 K": [null, null, null, 0.18], "600 K": [0.0003, 0.003, 0.03, 0.33], "900 K": [0.00044, 0.0044, 0.044, 0.46]}}, "fermi_level_below_the_valence_band_top_eV": {"300 K": [-0.15, -0.09, -0.03, 0.05], "600 K": [-0.37, -0.25, -0.13, 0.0], "900 K": [-0.61, -0.43, -0.25, -0.07]}, "conductivity_mass_in_electron_masses": {"300 K": [4.8, 4.8, 5.0, 6.6], "600 K": [8.4, 8.4, 8.5, 9.8], "900 K": [12, 12, 12, 13]}, "seebeck_mass_in_electron_masses": {"300 K": [4.1, 4.1, 4.1, 4.4], "600 K": [4.9, 4.9, 4.9, 5.1], "900 K": [5.0, 5.0, 5.0, 5.1]}, "highest_power_factor_over_relaxation_time_1e10_W_per_m_K2_s": {"300 K": 6.2, "600 K": 12, "900 K": 14}, "doping_at_that_power_factor_per_cm3": {"300 K": 5e+20, "600 K": 1e+21, "900 K": 1e+21}, "seebeck_coefficient_at_that_power_factor_microvolt_per_K": {"300 K": 160, "600 K": 206, "900 K": 254}, "gap_of_these_bands_eV": 5.09}, "ground_state": {"method": "r²SCAN", "program": "dft", "energy_above_hull_meV_per_atom": 65, "magnetic_order": "none"}, "notes_on_the_results": {"notes": ["The bands are r²SCAN's, corrected by a fit to HSE06's own levels at 49 k-points. Near the edges the fit misses a point that is left out of it by about 2 meV, on average.", "The bands have a gap of 5.09 eV, against a gap of 4.26 eV in r²SCAN with spin–orbit coupling.", "Within 0.3 eV of their top, the valence bands have maxima at Γ (one valley), at the zone-boundary point k = (0, 0, 0.5) (one valley, 0.11 eV lower), at the zone-boundary point k = (0.5, 0.5, −0.5) (one valley, 0.13 eV lower), at the zone-boundary point k = (0.5, 0, −0.5) (one valley, 0.25 eV lower) and further off at other points. Here k is in the reciprocal axes of the conventional cell. Valleys with a barrier of under 15 meV between them count as one. Where two bands cross, the interpolation can make the crossing look like a valley.", "The sums count the calculated bands' states within 1.2 eV of the band edges, with BoltzTraP2's limit on the Fermi function's argument (fd._FD_XMAX) set to 60. For the second set, our script finds the mean squared velocity at each energy in bins of 0.005 meV, on up to eight randomly shifted k-meshes.", "BoltzTraP2 interpolated the bands from 327 k-points that symmetry leaves distinct, and misses further points near the edges by about 1 meV. The crystal's lattice planes lie up to 9.5 Å apart, so each k-point near a band edge was put on a line of 12 across the zone, at right angles to those planes. As a check, the sums were repeated with lines of half as many, and with a Fourier series that is smoother from one line to the next, each time with other random shifts. That changes the given tables of Seebeck coefficients and conductivities by 5% or less, with a coefficient's size taken as at least 86 μV/K and at most 500. The values along an axis are null wherever it conducts under 2% as well as the best, since the fit's errors of a few meV can exceed the bands' own dispersion along it.", "The values without an axis are for grains of all orientations side by side. In so low a symmetry the axes are the conductivity's principal ones, which are found anew at each doping and temperature. It can conduct under 5% as well along the third as it does at best, so the coefficient there is of little use.", "The highest power factor is sought among the dopings of 10¹⁷ to 10²¹ per cm³ that give the coefficient the carriers' own sign, and leave the Fermi level within 0.5 eV of the gap. At 600 and 900 K it is still rising at one of those limits."]}, "run_times": {"this_property": ["r²SCAN+SOC single point with band energies, 5 runs (14 atoms, 48 k-points): from 8 s (bands at 11 k-points) to 30 s (bands at 110 k-points) on 16 vCPUs, summing to 1.8 min.", "Gaussian-process model of a hybrid's correction to the bands, 3 runs: 1 s each on 4 vCPUs (AMD EPYC), summing to 3 s.", "HSE06+SOC single point with band energies, 2 runs (14 atoms, 24 k-points, light settings): 1.7 min (bands at 17 k-points) and 3.0 min (bands at 21 k-points) on 16 vCPUs (AMD EPYC).", "BoltzTraP2, band interpolation and Boltzmann transport, 3 runs (14 atoms, 14 bands): from 24 s to 34 s (both of those: 327 irreducible k-points) on 4 vCPUs (AMD EPYC), summing to 90 s.", "BoltzTraP2, band interpolation and search for valleys (14 atoms, 14 bands, 114 irreducible k-points): 3 s on 4 vCPUs (AMD EPYC).", "Together these used 1.8 vCPU-hours."]}}